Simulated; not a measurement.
{"formula": "Hf5Ni2Pt", "space_group": "Ibam", "property": "relaxed structure and formation energy", "method": {"name": "r²SCAN", "program": "our DFT code", "known_error": "On alloys and other crystals with few anions or none in our tests, it missed measured formation enthalpies by 0.05 eV per atom and volumes by 1.5% on average. Its competing phases and elements may have used any of our builds. Put on one zero, their energies agreed within 0.13 meV per atom in nine of ten, but about one magnetic run in fifty ended in another state."}, "notes": ["A learned potential took the relaxation's first steps, and DFT finished it. No distortion of lower symmetry was looked for, except any that an order of spins or orbitals brings, so the crystal may be unstable against one.", "The values with spin–orbit coupling rest on a further run, with no atom moved. All the others leave it out. In our tests on six compounds, our DFT code and VASP differed by 0.01 eV per atom on average in the coupling's effect on the formation energy.", "The hull is built from a list of measured and predicted phases of these elements, in the same method. Most of those were relaxed by a learned potential and then loosely by DFT, which in a few left the potential's cell as it was.", "In our tests the cohesive energies of 22 transition metals missed by 0.4 eV per atom on average, and a compound carries its elements' errors in proportion.", "The states at the Fermi level are averaged over about 0.1 eV.", "A label such as Hf1 counts that element's sites, in the structure's order.", "The formation energy is relative to hcp Hf, ferromagnetic fcc Ni and fcc Pt.", "Our list of phases has no other structure of this formula, so none was compared."], "values": {"formation_energy_eV_per_atom": -0.522, "energy_above_hull_meV_per_atom": 45, "cohesive_energy_eV_per_atom": 6.37, "band_gap_eV": 0.0, "states_at_fermi_level_per_eV_per_atom": 0.96, "unenhanced_sommerfeld_coefficient_mJ_per_K2_per_mol_of_atoms": 2.26, "density_g_per_cm3": 13.76, "volume_Å3_per_atom": 18.17, "magnetic_order": "none", "formation_energy_with_spin_orbit_eV_per_atom": -0.532, "band_gap_with_spin_orbit_eV": 0.0, "states_at_fermi_level_with_spin_orbit_per_eV_per_atom": 0.95, "dimensions_of_bonding": 3, "is_polar": false, "nearest_neighbours_Å": {"Ni–Ni": 2.44, "Hf–Ni": 2.54, "Hf–Pt": 2.77}, "neighbours": {"Hf1": "4 Ni (2 at 2.54 and 2 at 2.60 Å), 8 Hf (4 at 3.13 and 4 at 3.19 Å) and 2 Pt at 3.38 Å", "Hf2": "3 Ni (1 at 2.73, 1 at 2.74 and 1 at 2.88 Å), 2 Pt at 2.77 and 2.85 Å and 10 Hf at 3.09 to 3.58 Å", "Ni": "1 Ni at 2.44 Å and 8 Hf at 2.54 to 2.88 Å", "Pt": "10 Hf (4 at 2.77, 4 at 2.85 and 2 at 3.38 Å)"}, "lowest_mixture_of_other_formulas": [{"formula": "HfNi", "space_group": "Cmcm", "share_of_atoms": 0.5, "formation_energy_eV_per_atom": -0.5, "structure_is_from": "the Materials Project"}, {"formula": "Hf2Pt", "space_group": "Fd-3m", "share_of_atoms": 0.375, "formation_energy_eV_per_atom": -0.846, "structure_is_by_analogy": true}, {"formula": "Hf", "share_of_atoms": 0.125}], "energy_above_that_mixture_meV_per_atom": 45}, "structure": {"cell": {"a": 6.336, "b": 6.8, "c": 13.5}, "sites": [["Hf", "4c", 0, 0, 0], ["Hf", "16k", 0.1652, 0.3328, 0.1478], ["Ni", "8j", 0.1259, 0.6356, 0], ["Pt", "4a", 0, 0, 0.25]], "relaxed_in": "r²SCAN", "before_relaxation": {"source": "a calculated one from the Alexandria database", "space_group": "Ibam", "cell": {"a": 6.401, "b": 6.766, "c": 13.611}, "sites": [["Hf", "4c", 0, 0, 0], ["Hf", "16k", 0.1652, 0.3327, 0.1486], ["Ni", "8j", 0.1278, 0.635, 0], ["Pt", "4a", 0, 0, 0.25]]}}, "notes_on_the_results": {"notes": ["No lower state came from starting with parallel or opposed spins."]}, "run_times": {"relaxation_and_ground_state": ["The learned potential PET-OMat, first guess at the structure, which DFT may not use (16 atoms): 9 s on 4 vCPUs (Intel Xeon).", "Our DFT code, r²SCAN single point, 2 runs (16 atoms): 35 s (128 k-points, light settings) and 97 s (32 k-points, spin-polarised) on 4 vCPUs (Intel Xeon).", "Our DFT code, r²SCAN single point, 17 runs (16 atoms): from 16 s to 2.2 min (both of those: 128 k-points, spin-polarised, light settings) on 16 vCPUs, summing to 13 min.", "Our DFT code, r²SCAN relaxation (16 atoms, 128 k-points, 7 steps): 26 s on 16 vCPUs (Intel Xeon).", "Our DFT code, r²SCAN single point with band energies (16 atoms, 147 k-points, bands at 132 k-points): 41 s on 16 vCPUs (Intel Xeon).", "Our DFT code, r²SCAN single point with density of states (16 atoms, 75 k-points, 600-point k-mesh for the density of states): 26 s on 16 vCPUs (Intel Xeon).", "Our DFT code, r²SCAN+SOC single point with density of states (16 atoms, 75 k-points, 600-point k-mesh for the density of states): 1.9 min on 16 vCPUs (Intel Xeon).", "Together these used 4.4 vCPU-hours."]}}